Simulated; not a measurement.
{"formula": "Y2MgZn16", "space_group": "R3m", "property": "plasma frequency and Fermi velocity", "method": {"name": "r²SCAN", "program": "The DFT code and BoltzTraP2 26.3.1", "known_error": "In our tests on 28 metals, its plasma frequencies missed the measured ones by 13% in the median and were mostly too high, most of all in the magnets Fe and FeSn, at 1.7 and 2.6 times the measured."}, "notes": ["BoltzTraP2 interpolated the bands from 1572 irreducible k-points. The sums over the Fermi surface are at 300 K, without spin–orbit coupling. The plasma frequency is Drude's, unscreened. All electrons are taken to have one mean free path λ, which isn't calculated. Correlations that make electrons heavier are left out."], "structure": {"cell": {"a": 8.909, "c": 13.048}, "sites": [["Y", "3a", 0, 0, 0], ["Y", "3a", 0, 0, 0.3218], ["Mg", "3a", 0, 0, 0.5677], ["Zn", "3a", 0, 0, 0.7717], ["Zn", "9b", 0.1625, 0.8375, 0.1468], ["Zn", "9b", 0.1684, 0.8316, 0.4945], ["Zn", "9b", 0.1716, 0.8284, 0.8412], ["Zn", "18c", 0.0001, 0.2972, 0.6614]], "relaxed_in": "r²SCAN", "starting_structure": "a calculated one from the Alexandria database"}, "values": {"plasma_frequency_eV": 4.23, "rms_fermi_velocity_1e5_m_per_s": 7.11, "resistivity_times_mean_free_path_1e-16_ohm_m2": 20.4, "lowest_plasma_frequency_eV": 4.13, "highest_plasma_frequency_eV": 4.44, "resistivity_times_mean_free_path_along_best_axis_1e-16_ohm_m2": 19.6, "resistivity_times_mean_free_path_along_worst_axis_1e-16_ohm_m2": 20.8}, "ground_state": {"method": "r²SCAN", "program": "dft", "energy_above_hull_meV_per_atom": 3, "magnetic_order": "none"}, "notes_on_the_results": {"notes": ["The plasma frequency is 4.13 eV in the ab plane and 4.44 along c, with a root mean square of 4.23. On their own k-mesh, these sums have 0.21 states per eV and atom at the Fermi level.", "The resistivity times λ is 20.8 × 10⁻¹⁶ Ω m² in the ab plane and 19.6 along c, with a harmonic mean of 20.4."]}, "run_times": {"this_property": ["r²SCAN single point with band energies, 9 runs (19 atoms, 175 k-points): from 20 s (bands at 44 k-points) to 3.8 min (bands at 1,572 k-points) on 16 vCPUs (AMD EPYC), summing to 13 min.", "BoltzTraP2, band interpolation and Boltzmann transport, 5 runs (19 atoms, 6 bands): from 3 s (44 irreducible k-points) to 17 s (1,572 irreducible k-points) on 4 vCPUs (AMD EPYC), summing to 33 s.", "Together these used 3.5 vCPU-hours."]}}